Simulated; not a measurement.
{"formula": "Sr5Si2P6", "space_group": "Pbam", "property": "electric field gradients and quadrupole couplings", "method": {"name": "r²SCAN+rVV10", "program": "dft", "known_error": "In our tests on 74 crystals, 83 quadrupole couplings of various elements lay typically 10% from the measured ones, and within 25% four times in five, though small ones can be far off."}, "notes": ["The gradients are for atoms at rest. Vzz is the tensor's principal value of largest size. A coupling is the size of eQVzz/h, for the isotope's tabulated quadrupole moment Q (Stone, IAEA, INDC(NDS)-0833, 2021). A site's number counts its element's sites in the structure's order."], "caution": "The crystal's structure or ground state is in some doubt; see the notes after the results.", "values": {"sites": {"Sr1": {"Vzz_1e21_V_per_m2": -3.52, "asymmetry": 0.72, "Vzz_axis": "at 49° to its shortest bond (to P)", "isotope": "87Sr", "quadrupole_coupling_size_MHz": 25.9, "highest_NQR_line_MHz": 4.14}, "Sr2": {"Vzz_1e21_V_per_m2": -2.81, "asymmetry": 0.51, "Vzz_axis": "at 42° to its shortest bond (to P)", "isotope": "87Sr", "quadrupole_coupling_size_MHz": 20.7, "highest_NQR_line_MHz": 3.38}, "Sr3": {"Vzz_1e21_V_per_m2": 1.61, "asymmetry": 0.8, "Vzz_axis": "at 81° to its shortest bond (to P)", "isotope": "87Sr", "quadrupole_coupling_size_MHz": 11.9, "highest_NQR_line_MHz": 1.87}, "Si": {"Vzz_1e21_V_per_m2": -2.15, "asymmetry": 0.68}, "P1": {"Vzz_1e21_V_per_m2": -9.81, "asymmetry": 0.76}, "P2": {"Vzz_1e21_V_per_m2": 7.72, "asymmetry": 0.17}, "P3": {"Vzz_1e21_V_per_m2": 7.82, "asymmetry": 0.25}}}, "structure": {"cell": {"a": 11.959, "b": 13.621, "c": 3.942}, "sites": [["Sr", "2a", 0, 0, 0], ["Sr", "4g", 0.1192, 0.2356, 0], ["Sr", "4g", 0.123, 0.5721, 0], ["Si", "4h", 0.2227, 0.9022, 0.5], ["P", "4g", 0.1471, 0.8199, 0], ["P", "4h", 0.09, 0.3957, 0.5], ["P", "4h", 0.1779, 0.0648, 0.5]], "relaxed_in": "r²SCAN+rVV10", "starting_structure": "a guess, made by putting other elements into another crystal's structure, and relaxing or resizing it with learned potentials"}, "ground_state": {"method": "r²SCAN+rVV10", "program": "dft", "energy_above_hull_meV_per_atom": 58, "magnetic_order": "none"}, "notes_on_the_results": {"notes": ["The remaining notes are on the crystal's structure and ground state.", "In r²SCAN+rVV10, a gap as narrow as this crystal's is often half the real one, or less."]}, "run_times": {"this_property": ["r²SCAN+rVV10 single point with electric field gradients (26 atoms, 56 k-points): 14 s on 16 vCPUs (AMD EPYC)."]}}